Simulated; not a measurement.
{"formula": "Na3MnF7", "space_group": "Cm", "property": "Bader charges", "method": {"name": "r²SCAN+U (U = 1.7 eV on Mn), with Bader's analysis of the density", "program": "our DFT code", "known_error": "In our tests on over 100 crystals, our DFT code's and VASP's mean charges of an element differed by 0.01 e in the median, and by about 0.3 e at most, in perchlorates, where our DFT code's match a calculation with all the electrons."}, "notes": ["Sites are numbered by element in the order of the structure's list, and are given only where an element's atoms differ by 0.05 e or more.", "A Bader charge is not an oxidation state: in a salt it's usually smaller, and in an alloy it also counts how the atoms share the space.", "Our own script averages the atoms' charges, and gives any maximum of the density on a bond between two like atoms of a non-metal or metalloid to those atoms.", "The remaining notes are on the crystal's structure and ground state.", "In our tests on five chlorides and bromides, the gap in r²SCAN with a U was up to 1.5 eV too narrow. We have tested no fluoride, whose gap may be several eV too narrow.", "r²SCAN+U can choose the wrong magnetic order, or give one to a crystal that really has none."], "caution": "The crystal's structure or ground state is in some doubt; see the notes after the results.", "structure": {"cell": {"a": 7.544, "b": 7.414, "c": 5.68, "beta": 116.5}, "sites": [["Na", "2a", 0, 0, 0], ["Na", "4b", 0.0119, 0.2694, 0.536], ["Mn", "2a", 0.4996, 0, 0.0278], ["F", "2a", 0.3502, 0, 0.2076], ["F", "2a", 0.6567, 0, 0.859], ["F", "2a", 0.9824, 0, 0.6169], ["F", "4b", 0.1437, 0.3183, 0.2432], ["F", "4b", 0.3539, 0.1754, 0.8045]], "relaxed_in": "r²SCAN+U (U = 1.7 eV on Mn)", "starting_structure": "a calculated one from the Alexandria database"}, "values": {"mean_charges_e": {"Na": 0.91, "Mn": 2.27, "F": -0.72}, "charges_of_unlike_sites_e": {"F1": -0.7, "F2": -0.7, "F3": -0.87, "F4": -0.69, "F5": -0.68}, "mean_basin_volumes_Å3": {"Na": 8.7, "Mn": 6.2, "F": 15.6}}, "ground_state": {"method": "r²SCAN+U", "program": "our DFT code", "energy_above_hull_meV_per_atom": 65, "magnetic_order": "ferromagnetic", "kind_of_order_is_decided_in_this_method": false}, "notes_on_the_results": {"notes": ["The remaining notes are on the crystal's structure and ground state.", "An estimate puts this formula's other structure higher. It rests on a stored DFT result in our DFT code's r²SCAN+U+rVV10, shifted by a fit to the scale of our DFT code's r²SCAN+U. Only the shift depends on a structure that a learned potential relaxed.", "The magnetic order is undecided, since the lowest states are too close to rank with confidence.", "The gap depends on the order: in r²SCAN+U and on the same k-points, another state, with opposed spins and no net moment, has a gap that is 0.11 eV wider."]}, "run_times": {"this_property": ["Our DFT code, r²SCAN+U single point with Bader charges (11 atoms, 288 k-points, spin-polarised): 31 s on 16 vCPUs (Intel Xeon)."]}}